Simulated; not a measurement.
{"formula": "Ti2Se9", "space_group": "P-1", "property": "surface energy and band edges", "of": {"face": "(0 1 -1)", "termination": "3 Se, with Se at 0.63 Å beneath it as cut"}, "method": {"name": "r²SCAN+rVV10 on a slab, with HSE06 for the band edges that are marked so", "program": "dft", "known_error": "In our tests on ten faces, ionisation energies were on average 0.4 eV off in HSE06 and 0.8 in r²SCAN, and up to 1.1 and 1.7 too low (MgO), and seven faces' affinities 0.3 and 0.4 eV off on average, and up to 0.9 and 1.2; the surface energy is untested."}, "notes": ["Layers, chains or molecules can stay where the learned potential left them, with forces under the limit, so the outer atoms' moves are unsure.", "The cut breaks no bond between nearest neighbours.", "The slab is bare and stoichiometric. A learned potential (PET-OMat) chose its cut and starting positions, from which r²SCAN+rVV10 relaxed it, with its middle held. A reconstruction may have been missed."], "caution": "The crystal's structure or ground state is in some doubt; see the notes after the results.", "values": {"surface_energy_J_per_m2": 0.15, "ionisation_energy_eV": 5.5, "electron_affinity_eV": 4.73, "ionisation_energy_hse06_eV": 5.74, "electron_affinity_hse06_eV": 4.34, "gap_at_face_eV": 0.77, "tensile_surface_stress_averaged_over_directions_N_per_m": 0.1, "outer_atoms_move_out_from_slab_middle_A": {"Se": 0.03}}, "structure": {"cell": {"a": 8.189, "b": 8.294, "c": 8.43, "alpha": 97.52, "beta": 95.21, "gamma": 91.06}, "sites": [["Ti", "2i", 0.0893, 0.1491, 0.1152], ["Ti", "2i", 0.4052, 0.3899, 0.3499], ["Se", "2i", 0.052, 0.5897, 0.7731], ["Se", "2i", 0.0812, 0.8414, 0.1611], ["Se", "2i", 0.1125, 0.281, 0.4156], ["Se", "2i", 0.1638, 0.0224, 0.8252], ["Se", "2i", 0.2258, 0.4277, 0.0881], ["Se", "2i", 0.3116, 0.6641, 0.508], ["Se", "2i", 0.4079, 0.0942, 0.1949], ["Se", "2i", 0.468, 0.3154, 0.6459], ["Se", "2i", 0.4758, 0.6923, 0.9214]], "relaxed_in": "r²SCAN+rVV10", "starting_structure": "a guess, made by putting other elements into another crystal's structure, and relaxing or resizing it with learned potentials", "slab": {"atoms": 66, "thickness_A": 18.8, "surface_cell": {"a": 8.19, "b": 11.03, "gamma": 85.2}}}, "ground_state": {"method": "r²SCAN+rVV10", "program": "dft", "energy_above_hull_meV_per_atom": 26, "magnetic_order": "none"}, "notes_on_the_results": {"notes": ["The remaining notes are on the crystal's structure and ground state.", "At its size, the gap in r²SCAN+rVV10 is typically 20 to 40% too narrow, by our tests, and can be under half the real one."]}, "run_times": {"this_property": ["The learned potential PET-OMat, first guess at the structure, which DFT may not use (22 atoms): 12 s on 4 vCPUs (AMD EPYC).", "The learned potential PET-OMat, screening and relaxations of candidate slabs, 4 runs: from 2.0 min (at most 128 atoms, 1 face) to 8.3 min (at most 128 atoms, 14 faces) on 16 vCPUs, summing to 19 min.", "r²SCAN+rVV10 relaxation in a fixed cell, 5 runs (6 k-points, cell with vacuum): from 46 s (44 atoms, 7 steps) to 1.9 min (44 atoms, 13 steps) on 16 vCPUs (Intel Xeon), summing to 7.0 min.", "r²SCAN+rVV10 single point, 10 runs: from 10 s (44 atoms, 4 k-points, cell with vacuum) to 89 s (66 atoms, 12 k-points, cell with vacuum) on 16 vCPUs, summing to 7.2 min.", "r²SCAN+rVV10 single point with band energies, 4 runs: from 16 s (22 atoms, 36 k-points, bands at 1 k-point) to 3.4 min (66 atoms, 12 k-points, bands at 17 k-points, cell with vacuum) on 16 vCPUs (Intel Xeon), summing to 6.7 min.", "HSE06 single point with band energies (22 atoms, 24 k-points, bands at 4 k-points): 52 s on 32 vCPUs (Intel Xeon).", "HSE06 single point, 2 runs (44 atoms, 4 k-points, cell with vacuum): 2.7 to 2.9 min each on 16 vCPUs (Intel Xeon).", "Together these used 13 vCPU-hours.", "These runs were for 3 cuts of its faces together."]}}